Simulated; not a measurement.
{"formula": "FeTi(PO4)2", "space_group": "P1", "property": "altermagnetism and spin splitting", "method": {"name": "r²SCAN+U (U = 2.5 eV on Fe and 1.4 eV on Ti)", "program": "dft", "known_error": "Its classing of a given order agreed with a second analysis for all 137 antiferromagnets in our tests, so it is as sure as the calculated order and structure."}, "notes": ["The remaining notes are on the crystal's structure and ground state.", "In our tests on oxides, the gap in r²SCAN with a U missed measured ones by 0.5 eV on average, and was about as often too wide as too narrow.", "r²SCAN+U can choose the wrong magnetic order, or give one to a crystal that really has none.", "With a U, an order of the d orbitals can distort a crystal far more than it really does."], "caution": "The crystal's structure or ground state is in some doubt; see the notes after the results.", "values": {"is_altermagnet": false, "largest_spin_moment_within_a_sphere_μB": 3.54}, "structure": {"cell": {"a": 8.417, "b": 8.503, "c": 8.504, "alpha": 60.89, "beta": 61.22, "gamma": 61.18}, "sites": [["Fe", "1a", 0, 0, 0], ["Fe", "1a", 0.1384, 0.1376, 0.141], ["Fe", "1a", 0.4967, 0.4968, 0.497], ["Ti", "1a", 0.3497, 0.3487, 0.3492], ["Ti", "1a", 0.6394, 0.6409, 0.6428], ["Ti", "1a", 0.8539, 0.8535, 0.8535], ["P", "1a", 0.0409, 0.7401, 0.459], ["P", "1a", 0.2412, 0.5411, 0.9489], ["P", "1a", 0.455, 0.04, 0.7404], ["P", "1a", 0.5419, 0.9485, 0.2426], ["P", "1a", 0.7401, 0.456, 0.0422], ["P", "1a", 0.9451, 0.2434, 0.5411], ["O", "1a", 0.0373, 0.8978, 0.2709], ["O", "1a", 0.0811, 0.7373, 0.941], ["O", "1a", 0.1118, 0.309, 0.4912], ["O", "1a", 0.1818, 0.3898, 0.9739], ["O", "1a", 0.239, 0.5818, 0.4427], ["O", "1a", 0.2631, 0.0394, 0.8955], ["O", "1a", 0.3059, 0.4916, 0.1149], ["O", "1a", 0.3911, 0.9713, 0.1819], ["O", "1a", 0.4021, 0.5736, 0.7535], ["O", "1a", 0.4405, 0.2347, 0.5798], ["O", "1a", 0.4893, 0.1152, 0.3063], ["O", "1a", 0.5188, 0.8849, 0.6592], ["O", "1a", 0.5711, 0.7548, 0.4057], ["O", "1a", 0.5798, 0.4393, 0.2375], ["O", "1a", 0.6157, 0.9985, 0.8077], ["O", "1a", 0.658, 0.5162, 0.8872], ["O", "1a", 0.7393, 0.9426, 0.0831], ["O", "1a", 0.7481, 0.4047, 0.5715], ["O", "1a", 0.8031, 0.6196, 0.999], ["O", "1a", 0.8872, 0.6544, 0.5219], ["O", "1a", 0.8969, 0.2665, 0.0446], ["O", "1a", 0.9399, 0.0824, 0.7365], ["O", "1a", 0.9692, 0.185, 0.3904], ["O", "1a", 0.9976, 0.8044, 0.6209]], "relaxed_in": "r²SCAN+U (U = 2.5 eV on Fe and 1.4 eV on Ti)", "starting_structure": "a calculated one from the Materials Project"}, "ground_state": {"method": "r²SCAN+U", "program": "dft", "energy_above_hull_meV_per_atom": 19, "magnetic_order": "antiferromagnetic"}, "notes_on_the_results": {"notes": ["In the calculated order, spins are parallel out to 2.86 Å, and opposed in all of the Fe2–Fe3 pairs at 4.98 Å and in all at 5.01 Å. An element's sites are numbered as they come in the structure. The real crystal's pattern can be another.", "It isn't an altermagnet, since a translation takes one spin's atoms to the other's, which makes the two spins' bands the same at every k-point. None of the orders that were searched is one.", "The remaining notes are on the crystal's structure and ground state.", "The crystal's structure is within 0.1 Å of space group R3.", "The crystal's relaxation began in space group R3 with 36 atoms in the primitive cell, and didn't keep that symmetry."]}}